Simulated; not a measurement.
{"formula": "ZnSnAs2", "space_group": "I-42d", "property": "core-level binding energy in X-ray photoemission", "of": {"line": "Sn 3d5/2"}, "method": {"name": "HSE06 without the valence electrons' spin–orbit coupling, with a core electron taken out of one atom in a supercell of 64 atoms, and the valence electrons relaxed (ΔSCF)", "program": "dft", "known_error": "In our tests without moments, this calculation in HSE06 put 15 measured lines of elements past Ti too low by 0.4 to 2.8 eV, so only differences between one element's crystals should be set against measurements."}, "notes": ["The hole leaves the supercell charged. The DFT code adds 0.13 eV for its periodic images, with the electrons' permittivity of 13.7 that it gives in r²SCAN.", "Counted from the valence band's top, an energy tells as much of that top as of the atom's charge, and a spectrum that is counted from the Fermi level would lie higher.", "The energies are the calculation's own, with no measured line to set their scale. In the supercell, the DFT code's search for a lower state of the electrons was off. Satellites, vibrations and surfaces are left out.", "The remaining notes are on the crystal's structure and ground state.", "The ground state's two gaps alone don't show whether spin–orbit coupling has inverted the bands.", "With spin–orbit coupling a gap in r²SCAN+rVV10 is usually too narrow, unless the bands are inverted, so it needn't be nearer the real one than the gap without."], "caution": "The crystal's structure or ground state is in some doubt; see the notes after the results.", "values": {"binding_energy_from_the_valence_band_top_eV": 482.8, "counted_from": "the valence band's top"}, "structure": {"cell": {"a": 5.838, "c": 11.718}, "sites": [["Zn", "4a", 0, 0, 0], ["Sn", "4b", 0, 0, 0.5], ["As", "8d", 0.2261, 0.25, 0.125]], "relaxed_in": "r²SCAN+rVV10", "starting_structure": "a measured one from the Crystallography Open Database"}, "ground_state": {"method": "r²SCAN+rVV10", "program": "dft", "energy_above_hull_meV_per_atom": 0, "magnetic_order": "none"}, "notes_on_the_results": {"notes": ["The same calculation in plain r²SCAN gives 485.45 eV. Part of that difference is the core's own, and alike in all of the element's crystals.", "The remaining notes are on the crystal's structure and ground state.", "In r²SCAN+rVV10, a gap as narrow as this crystal's is often half the real one, or less."]}, "run_times": {"this_property": ["HSE06 single point (8 atoms, 72 k-points): 24 s on 16 vCPUs (AMD EPYC).", "r²SCAN DFPT permittivity and Born charges with their ground state (8 atoms, 144 k-points, further k-points of its own for the field's response): 67 s on 16 vCPUs (AMD EPYC).", "pydefect, image-charge correction: 2 s on 4 vCPUs (AMD EPYC).", "HSE06 ΔSCF core-level binding energy from a ground state and a spin-polarised core-hole run (64 atoms, 9 k-points): 67 min on 32 vCPUs (Intel Xeon).", "r²SCAN+rVV10 single point (8 atoms, 72 k-points): 8 s on 4 vCPUs (AMD EPYC).", "r²SCAN single point (8 atoms, 72 k-points): 6 s on 4 vCPUs (AMD EPYC).", "r²SCAN ΔSCF core-level binding energy from a ground state and a spin-polarised core-hole run (64 atoms, 9 k-points): 3.1 min on 16 vCPUs (AMD EPYC).", "Together these used 37 vCPU-hours."]}}